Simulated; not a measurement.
{"material": "amorphous Ge₄₇S₅₃", "family": "infrared chalcogenide glasses", "design": {"base": "Ge", "second": "S", "second_percent": 53, "third": null, "third_percent": 0, "fourth": null, "fourth_percent": 0}, "nominal_atomic_percent": {"Ge": 47.0, "S": 53.0}, "method": "One cell of this glass, which learned potentials quenched from the melt and DFT then relaxed. One cell's values scatter about the glass's. The melts were cooled under a load, which was chosen to bring six trial glasses near their measured densities. So fast a quench leaves more disorder than a real glass has, and the composition may really crystallise or unmix. VASP then calculated the cells in r²SCAN+rVV10 at one k-point, without spin. A learned potential proposes how the ions follow a strain or a field, and directions in which it slides are pinned. That can leave one cell's modulus a fifth too high. The moduli are Voigt's averages, an upper bound. Neighbours are counted within 0.4 Å of the sum of their covalent radii but not across four-membered rings, and their means are over the atoms. The mean bond length averages each kind of bond's median. The formation energy is from the elements' crystals and molecules, with no correction. The electrons' responses are plain r²SCAN's. The spectrum is of independent electrons on a finer mesh, with the empty bands raised by HSE06's shift. Tauc's line is fitted where α is 100,000 to 400,000 per cm. The index is at 1550 nm, from that spectrum alone. The index leaves out the defects' absorption, below the Tauc gap or under 0.25 eV in r²SCAN. A nearly gapless cell's index can be a fifth from the others'.", "check_against_measurements": {"summary": "Against measurements on chalcogenide films and glasses, this method's mean error, and its root-mean-square error in a change, were: density 3% low and 4% (32 cases, and 1 with no value); Young's modulus 14% low and 20% (32 cases); index 7% high and 11% (18 cases); dielectric constant κ 4% high and 24% (8 cases, and 2 with no value); Tauc gap 22% low and 29% (27 cases). Over amorphous materials of all sorts, they were 1% high and 2% for 50 bond lengths, and 1% high and 13% for 53 coordination numbers. Between like materials the Tauc gap did no better than predicting no change. There were too few cases to judge dielectric constant κ. No formation energy or thermal conductivity was compared.", "properties": {"density": {"bar": "met", "least_change_taken_as_resolved": "10%"}, "Young's modulus": {"bar": "missed, with an error in a change of 20%, against a bar of 13% and 44% for predicting no change", "least_change_taken_as_resolved": "22%"}, "refractive index": {"bar": "missed, with an error in a change of 11%, against a bar of 3.5% and 22% for predicting no change", "least_change_taken_as_resolved": "13%"}, "mean bond length": {"bar": "missed, with an error in a change of 2.7% among films, against a bar of 2% and 22% for predicting no change", "least_change_taken_as_resolved": "4%"}, "mean coordination number": {"bar": "missed, with an error in a change of 13% (15% among films), against a bar of 10% and 69% for predicting no change", "least_change_taken_as_resolved": "17%"}}, "failed": {"Tauc gap, between like materials": "an error in a change of 29%, against a bar of 9% and 24% for predicting no change"}}, "atoms_in_the_cell": {"Ge": 47, "S": 53}, "density_g_per_cm3": 3.549, "youngs_modulus_gpa": 32.254, "mean_coordination": 2.9, "mean_bond_length_angstrom": 2.383, "formation_energy_ev_per_atom": -0.186, "static_dielectric_constant": 19.83, "refractive_index": 3.016, "tauc_gap_ev": 1.239, "bulk_modulus_gpa": 22.071, "shear_modulus_gpa": 12.836, "electronic_dielectric_constant": 9.87, "hse06_gap_between_levels_at_gamma_ev": 1.018, "failures": [], "structure_from_the_learned_potential": {"cubic_cell_side_angstrom": 13.257, "positions_angstrom": {"Ge": [[3.235, 11.196, 12.127], [12.836, 8.982, 12.774], [2.789, 1.589, 3.596], [2.766, 9.778, 6.538], [2.546, 4.413, 8.613], [5.455, 3.818, 1.86], [7.498, 8.66, 1.394], [3.525, 1.442, 7.071], [7.987, 13.138, 1.485], [8.682, 11.74, 11.72], [1.084, 5.042, 4.385], [11.236, 10.259, 4.586], [1.886, 8.002, 8.496], [8.639, 4.097, 6.058], [4.001, 1.606, 13.239], [12.665, 2.55, 2.703], [10.361, 1.546, 11.826], [5.357, 7.222, 9.299], [0.841, 10.741, 11.683], [0.142, 2.096, 6.217], [7.686, 5.521, 7.969], [10.515, 8.105, 12.444], [7.889, 10.877, 4.977], [10.779, 12.527, 7.715], [8.112, 4.68, 11.025], [9.708, 1.848, 6.067], [12.066, 7.382, 2.344], [12.851, 5.018, 0.134], [4.199, 9.243, 0.21], [7.699, 7.165, 5.281], [1.879, 0.835, 11.327], [6.896, 0.551, 9.168], [3.02, 8.243, 3.5], [6.444, 4.628, 3.955], [1.484, 11.99, 6.193], [4.119, 11.458, 2.972], [13.23, 7.047, 5.441], [6.664, 2.998, 13.092], [6.568, 0.69, 5.065], [8.887, 7.047, 10.829], [0.998, 6.632, 10.47], [5.013, 6.476, 12.801], [10.041, 0.783, 3.849], [11.98, 11.747, 9.792], [4.636, 10.459, 8.409], [11.535, 5.548, 8.248], [7.949, 9.648, 8.86]], "S": [[2.626, 9.991, 1.849], [1.129, 8.978, 4.843], [8.639, 1.91, 2.541], [0.571, 3.973, 7.643], [9.091, 0.313, 10.119], [8.115, 0.405, 6.84], [11.204, 7.427, 4.383], [5.538, 6.485, 4.625], [11.716, 3.064, 0.821], [12.634, 7.544, 7.524], [6.088, 8.687, 7.542], [9.448, 11.898, 3.406], [3.865, 5.151, 1.16], [3.284, 6.253, 7.588], [6.479, 3.156, 5.719], [6.041, 10.329, 1.124], [2.62, 13.005, 0.274], [10.39, 10.415, 10.738], [3.416, 12.59, 10.36], [2.066, 12.75, 4.0], [8.557, 3.632, 9.157], [0.632, 6.086, 2.272], [8.661, 5.116, 3.942], [3.121, 2.862, 5.377], [9.44, 7.032, 8.623], [10.784, 6.324, 0.811], [9.948, 13.063, 0.093], [12.592, 9.431, 1.705], [7.151, 8.449, 10.895], [11.361, 1.687, 7.573], [9.601, 10.026, 6.254], [4.906, 13.099, 6.552], [1.564, 2.665, 2.116], [4.767, 1.635, 2.414], [9.329, 9.56, 0.479], [2.286, 4.779, 10.79], [7.077, 6.576, 0.793], [1.602, 0.445, 7.725], [4.12, 2.785, 8.719], [1.277, 7.505, 12.556], [8.152, 8.784, 3.581], [13.027, 12.777, 11.682], [12.481, 11.758, 6.188], [8.867, 3.425, 12.791], [3.769, 8.932, 10.007], [0.462, 10.289, 9.521], [12.152, 0.469, 3.19], [12.226, 3.89, 4.447], [4.364, 9.866, 4.715], [6.449, 11.467, 9.613], [12.116, 5.876, 10.509], [6.23, 0.873, 12.65], [5.879, 4.346, 11.45]]}}, "structure_relaxed_by_dft": {"cubic_cell_side_angstrom": 13.375, "positions_angstrom": {"Ge": [[3.379, 11.257, 12.22], [13.016, 9.075, 12.902], [2.758, 1.648, 3.655], [2.777, 9.818, 6.638], [2.456, 4.309, 8.721], [5.507, 3.917, 1.898], [7.658, 8.814, 1.334], [3.542, 1.417, 7.122], [8.078, 13.253, 1.452], [8.763, 11.911, 11.78], [1.136, 5.123, 4.378], [11.322, 10.345, 4.646], [1.721, 7.837, 8.495], [8.713, 4.123, 6.212], [4.025, 1.609, 0.082], [12.734, 2.594, 2.794], [10.307, 1.709, 11.788], [5.493, 7.459, 9.643], [0.976, 10.776, 11.793], [0.14, 2.077, 6.335], [7.718, 5.684, 8.132], [10.641, 8.446, 12.388], [7.963, 10.881, 4.73], [10.937, 12.623, 7.844], [7.838, 4.718, 10.794], [9.814, 1.824, 6.033], [12.186, 7.51, 2.34], [12.86, 5.08, 0.232], [4.345, 9.396, 0.309], [7.783, 7.226, 5.334], [2.0, 0.776, 11.48], [7.013, 0.569, 9.021], [3.108, 8.323, 3.547], [6.508, 4.681, 4.02], [1.508, 12.024, 6.275], [4.212, 11.629, 3.176], [0.002, 7.113, 5.452], [6.69, 3.067, 13.208], [6.638, 0.807, 5.018], [9.0, 6.997, 10.981], [0.911, 6.573, 10.564], [4.986, 6.643, 12.948], [10.132, 0.651, 3.853], [12.225, 11.925, 9.93], [4.694, 10.561, 8.494], [11.508, 5.52, 8.351], [8.056, 9.747, 8.883]], "S": [[2.788, 10.139, 1.951], [1.143, 9.021, 4.849], [8.697, 1.867, 2.615], [0.424, 3.578, 8.152], [9.139, 0.367, 10.145], [8.219, 0.323, 6.762], [11.346, 7.496, 4.413], [5.603, 6.543, 4.725], [11.569, 3.283, 1.11], [12.778, 7.521, 7.577], [6.146, 8.741, 7.683], [9.63, 11.892, 3.231], [3.897, 5.259, 1.221], [3.033, 6.092, 7.538], [6.527, 3.199, 5.779], [6.206, 10.488, 1.139], [2.67, 13.089, 0.287], [10.555, 10.621, 10.809], [3.599, 12.728, 10.527], [2.157, 12.878, 4.045], [8.576, 3.568, 9.02], [0.619, 6.16, 2.288], [8.701, 5.203, 4.037], [3.019, 2.898, 5.481], [9.543, 7.074, 8.691], [10.914, 6.567, 0.772], [9.998, 13.355, 13.366], [12.886, 9.523, 1.75], [7.293, 8.564, 10.956], [11.429, 1.598, 7.621], [9.608, 10.165, 6.209], [4.95, 13.261, 6.501], [1.519, 2.692, 2.14], [4.747, 1.723, 2.509], [9.497, 9.783, 0.519], [2.285, 4.793, 10.891], [7.11, 6.753, 0.725], [1.676, 0.338, 7.808], [4.121, 2.755, 8.787], [1.271, 7.487, 12.627], [8.346, 8.772, 3.499], [13.273, 12.822, 11.855], [12.619, 11.748, 6.334], [8.814, 3.562, 12.677], [3.9, 9.184, 10.2], [0.516, 10.389, 9.609], [12.279, 0.475, 3.173], [12.429, 3.891, 4.626], [4.392, 9.947, 4.876], [6.605, 11.622, 9.532], [12.136, 5.831, 10.595], [6.281, 0.893, 12.927], [5.702, 4.281, 11.608]]}}, "run_times": ["melt and quench on a learned NEP in LAMMPS, and an anneal on PET-MAD-S 1.6, 6 runs (100 atoms): 1,607 to 1,639 s each on 4 vCPUs (AMD EPYC).", "r²SCAN+rVV10 relaxation in VASP, 6 runs (100 atoms): 369 to 1,785 s each on 16 vCPUs (AMD EPYC, Intel Xeon).", "r²SCAN response to a field in VASP, 4 runs (100 atoms): 1,000 to 2,429 s each on 16 vCPUs (AMD EPYC, Intel Xeon).", "r²SCAN+rVV10 force constants in VASP, 4 runs (100 atoms): 405 to 638 s each on 16 vCPUs (AMD EPYC, Intel Xeon).", "r²SCAN+rVV10 elastic constants in VASP, 6 runs (100 atoms): 585 to 850 s each on 16 vCPUs (AMD EPYC, Intel Xeon).", "HSE06 levels in VASP, 4 runs (100 atoms): 92 to 110 s each on 16 vCPUs (AMD EPYC, Intel Xeon).", "r²SCAN optical spectrum in VASP, 4 runs (100 atoms): 360 to 584 s each on 16 vCPUs (AMD EPYC, Intel Xeon)."]}